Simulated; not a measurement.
{"formula": "PuGeF7", "space_group": "P2_1", "property": "magnetic ground state among collinear orders", "method": {"name": "r²SCAN+U (U = 1 eV on Pu)", "program": "dft", "known_error": "Our tests don't give its error for the magnetic order of a compound of Np or Pu, and it can choose the wrong order, or give one to a crystal that really has none."}, "notes": ["The moments are spins alone, and a site's is that within a sphere whose radius is about 0.4 of its atom's shortest bond.", "The values with spin–orbit coupling rest on a further run, with no atom moved and the spins started along c. All the others leave it out. A small change in an actinide's spin doesn't show that the coupling matters little.", "The moments on plutonium are the spins alone, without the orbital moment, which opposes the spin and is usually as large or larger. The real moments on plutonium, and their order, may be quite different, or they may vanish. With five 5f electrons plutonium's real moment is about 1 μB at most, and with six it is zero, so a larger spin here doesn't mean a larger real moment."], "caution": "Some of these results are doubtful; see the notes after them.", "structure": {"cell": {"a": 6.023, "b": 5.415, "c": 8.119, "beta": 100.64}, "sites": [["Pu", "2a", 0.1737, 0, 0.1844], ["Ge", "2a", 0.2987, 0.9864, 0.7158], ["F", "2a", 0.057, 0.1798, 0.7148], ["F", "2a", 0.0902, 0.3569, 0.0321], ["F", "2a", 0.1234, 0.7152, 0.7116], ["F", "2a", 0.2485, -0.0034, 0.4921], ["F", "2a", 0.3562, 0.9688, 0.9427], ["F", "2a", 0.4629, 0.289, 0.2906], ["F", "2a", 0.515, 0.7501, 0.2695]], "relaxed_in": "r²SCAN+U (U = 1 eV on Pu)", "starting_structure": "a guess, made by putting other elements into another crystal's structure, and relaxing or resizing it with learned potentials"}, "values": {"magnetic_order": "ferromagnetic", "kind_of_order_is_decided_in_this_method": false, "net_moment_μB_per_formula_unit": 5.0, "magnetisation_T": 0.45, "site_moments_μB": {"Pu": 4.39}, "with_spin_orbit": {"sizes_of_spin_moments_μB": {"Pu": 4.24}, "net_spin_moment_μB_per_formula_unit": 4.85}, "without_it_on_the_same_k_points": {"sizes_of_spin_moments_μB": {"Pu": 4.39}, "net_spin_moment_μB_per_formula_unit": 5.0}, "list_of_orders": [{"order": "spins opposed in none of the Pu–Pu pairs at 4.29 Å, none at 6.01 Å and all at 6.45 Å", "energy_meV_per_magnetic_atom": -0.1}, {"order": "spins opposed in none of the Pu–Pu pairs at 4.29 Å, all at 6.01 Å and all at 6.45 Å", "energy_meV_per_magnetic_atom": 0.0}, {"order": "parallel spins", "energy_meV_per_magnetic_atom": 0}, {"order": "spins opposed in none of the Pu–Pu pairs at 4.29 Å, all at 6.01 Å and none at 6.45 Å", "energy_meV_per_magnetic_atom": 0.4}, {"order": "spins opposed in all of the Pu–Pu pairs at 4.29 Å, all at 6.01 Å and all at 6.45 Å", "energy_meV_per_magnetic_atom": 1.1}]}, "ground_state": {"method": "r²SCAN+U", "program": "dft", "energy_above_hull_meV_per_atom": 0}, "notes_on_the_results": {"notes": ["By their coarse meshes of k-points, the list's energies can be several meV off.", "The magnetic order is undecided, since the lowest states are too close to rank with confidence. One of them has opposed spins and no net moment, and the values are for another.", "This is the lowest state found from 11 collinear starts. The list's distances and energies, per Pu, are from rougher runs with fewer k-points, on the structure relaxed from parallel spins. With the full k-points, and relaxed only where that promised a gain, the best other state lies 0.1 meV per Pu higher. The list leaves out further states, from +0.7 up.", "The electrons with a U may settle in several states, and this is the lowest that a search found in this cell."]}}